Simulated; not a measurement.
{"formula": "EuNi5As3", "space_group": "Cmcm", "property": "magnetic ground state among collinear orders", "method": {"name": "r²SCAN", "program": "dft", "known_error": "On compounds whose moments are Eu's in our tests, it told rightly whether a magnet has a net moment or is an antiferromagnet in 40 of 65, gave a net moment to 25 of the 51 antiferromagnets, and gave moments to all 6 that have no magnetic order. Its competing phases and elements may have used any of our builds. Put on one zero, their energies agreed within 0.13 meV per atom in nine of ten, but about one magnetic run in fifty ended in another state."}, "notes": ["The moments are spins alone, and a site's is that within a sphere whose radius is about 0.4 of its atom's shortest bond.", "r²SCAN puts Eu's filled 4f levels too high, which narrows the gap of a compound of divalent Eu or closes it, and its volume can be 5% too small.", "r²SCAN can choose the wrong magnetic order in a metal."], "caution": "Some of these results are doubtful; see the notes after them.", "structure": {"cell": {"a": 3.712, "b": 12.093, "c": 11.755}, "sites": [["Eu", "4c", 0, 0.1638, 0.25], ["Ni", "4a", 0, 0, 0], ["Ni", "8f", 0, 0.1933, 0.5668], ["Ni", "8f", 0, 0.4513, 0.1444], ["As", "4c", 0, 0.8853, 0.25], ["As", "8f", 0, 0.3789, 0.543]], "relaxed_in": "r²SCAN", "starting_structure": "a calculated one from the Materials Project"}, "values": {"magnetic_order": "antiferromagnetic", "kind_of_order_is_decided_in_this_method": false, "net_moment_μB_per_formula_unit": 0.0, "site_moments_μB": {"Eu": [6.76, -6.76]}, "list_of_orders": [{"order": "the ground state's order (spins opposed in none of the Eu–Eu pairs at 3.71 Å, all at 6.32 Å and all at 6.51 Å)", "energy_meV_per_magnetic_atom": -0.2}, {"order": "spins opposed in none of the Eu–Eu pairs at 3.71 Å, none at 6.32 Å and half at 6.51 Å", "energy_meV_per_magnetic_atom": -0.1}, {"order": "parallel spins", "energy_meV_per_magnetic_atom": 0}, {"order": "spins opposed in none of the Eu–Eu pairs at 3.71 Å, none at 6.32 Å and all at 6.51 Å", "energy_meV_per_magnetic_atom": 0.2}, {"order": "spins opposed in all of the Eu–Eu pairs at 3.71 Å, half at 6.32 Å and half at 6.51 Å", "energy_meV_per_magnetic_atom": 4.1}]}, "measured": ["The measured magnetic order of its Eu atoms is antiferromagnetic, down to 0.4 K, by magnetic susceptibility and specific heat, on a single crystal (Jiang et al., arXiv:1701.05326, 2017).", "A real order can be non-collinear, or repeat over a longer distance than any of the few arrangements that are calculated.", "Measured: saturation moment per atom 0.82 μB (orthorhombic LaCo5P3-type, in a saturating field, isothermal magnetisation).", "Measured: saturation moment per atom 0.81 μB (orthorhombic LaCo5P3-type, in a saturating field, isothermal magnetisation)."], "ground_state": {"method": "r²SCAN", "program": "dft", "energy_above_hull_meV_per_atom": 0}, "notes_on_the_results": {"notes": ["By their coarse meshes of k-points, the list's energies can be several meV off.", "The magnetic order is undecided, since the lowest states are too close to rank with confidence. One of them has a net moment of 7.0 μB per formula unit, and the values are for another. Spins are parallel out to 3.71 Å, and opposed in all of the Eu–Eu pairs at 6.32 Å and in all at 6.51 Å. The spins form alternating (100) layers, 1.9 Å apart.", "This is the lowest state found from ten collinear starts. The list's distances and energies, per Eu, are from rougher runs with fewer k-points, on the structure relaxed from parallel spins. With the full k-points, and relaxed only where that promised a gain, this state lies 0.7 meV per Eu below parallel spins. Relaxing this order promised next to no gain, so its structure is the one to which the parallel start relaxed. The list leaves out further states, from +0.5 up."]}}